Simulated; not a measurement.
{"material": "amorphous SiO₂/largely crystalline HfO₂ with an oxide layer of 50% Ca and 50% Ta", "family": "dipole layers between amorphous silica and largely crystalline hafnia", "design": {"dopant": "Ta", "codopant": "Ca", "share": 50}, "added_cations_1e14_per_cm2": {"Ca": 3.63, "Ta": 3.63}, "method": "Learned potentials made this structure. NEP89 quenched the two films, and PET-MAD relaxed them, and then, with every mass set to 25 u, melted the middle of the stack at 5000 K, held it at 3200 K for 4.5 ps, cooled it to 1400 K in 9 ps and then to 100 K, and relaxed it. r²SCAN at 500 eV (PAW, Γ point, dipole correction) then relaxed it for up to 12 steps, towards 0.12 eV/Å. Atoms tagged 0 stayed where the potentials put them, and those tagged 2 moved as one body. The undoped stacks' and crystalline oxides' values were calculated beforehand in the DFT code, with the same PAW files. A threshold shift is the vacuum step of a blank, which is the same stack with a layer of HfO₂, less this stack's.", "check_against_measurements": "This method missed its check: for six elements, differences between mean shifts were 0.32 V off, where 0.25 was allowed and predicting no change gives 0.44. That supports a large change's direction, and not its size. The other quantities are unchecked. No measured shift was compared for Ca.", "limits": "There is no silicon channel, gate metal or fixed charge, and the layer was put at the interface by hand. The potentials have no explicit long-range electrostatics. PET-MAD's energies favour large dipoles more than r²SCAN's do, so it probably exaggerates differences between layers. The slab's free faces can set its gap. The melt's height is fixed by an assumed volume for each oxide, which the added thickness mostly repeats.", "note": "This is one small glass. Its step scatters from glass to glass by 0.6 to 1.2 V, depending on the layer, so only the mean of many is a prediction. A state's shares are as the DFT code divides it among the atoms, and another division would give other shares.", "zero_of_the_shifts": "The blank only adds HfO₂ to HfO₂, which should shift nothing, yet its vacuum step lies 0.26 ± 0.05 V from that of the stack with no layer, for an unknown cause. So the zero of these shifts is unsure by about that much, and those from the blank were mostly more negative than the measured ones.", "threshold_shift_of_all_cells_V": {"mean": -0.554, "standard_error": 0.076, "cells": 128, "mean_from_the_stack_with_no_layer": -0.289}, "r2SCAN": {"vacuum_step_hafnia_less_silica_eV": -0.764, "slab_gap_eV": 3.649, "highest_filled_state_shares": {"O": 0.95, "Si": 0.0, "Hf": 0.05, "Ca": 0.0, "Ta": 0.0}, "lowest_empty_state_shares": {"O": 0.34, "Si": 0.0, "Hf": 0.12, "Ca": 0.01, "Ta": 0.53}, "threshold_shift_V": 0.017, "largest_force_left_eV_per_angstrom": 0.097, "dopants": {"Ca": {"effective_coordination_number": 4.69, "oxygen_bond_angstrom": 2.334, "share_of_its_oxygens_on_Si": 0.39, "share_of_its_oxygens_on_Hf": 0.44}, "Ta": {"effective_coordination_number": 4.97, "oxygen_bond_angstrom": 1.956, "share_of_its_oxygens_on_Si": 0.05, "share_of_its_oxygens_on_Hf": 0.74}}, "Si_O_Si_bridges": 43, "oxygens_on_one_Si": 10, "O_O_bonds": 0}, "structure_from_the_learned_potentials": {"cell_angstrom": [10.5, 10.5, 29.0], "elements": "O Si Si O Si Si O O O O O O O O Si Si O Si O O Si O Si O O O O O O O O O Si Si Si Si O Si O O O O O O O O O Si Si Si O O Si O Si Si Si O O Si O Si O O O O O O O O Si O O O O Hf O Hf Hf O O Hf O O Hf O O O O O O O O O Hf O O O O Hf Hf O Hf Hf Hf O O Hf O Hf O O Hf Hf Hf O Hf O Hf Hf O Hf O O O O O O O O O O O O Hf O O Hf O O Hf Hf O O Ca Ta Ta O O Ta O O O Ca O O Ca O O O Ta O Ca O O O", "tags": "0011110101001001111010101000011110000011100111111000010001011110000010012121122121112112222211121212122112222122222112121111111221211112222112121111111111111111111111", "positions_angstrom": [[3.792, 8.636, 7.735], [7.759, 6.128, 6.002], [9.748, 1.364, 9.614], [5.491, 9.774, 12.414], [10.476, 8.802, 9.022], [2.165, 9.297, 11.122], [2.529, 9.743, 5.806], [4.207, 5.184, 9.948], [0.84, 8.974, 7.609], [9.571, 7.444, 8.98], [9.82, 1.981, 8.138], [0.315, 0.647, 6.118], [1.077, 8.59, 10.163], [5.934, 2.507, 5.712], [5.158, 8.145, 8.476], [5.744, 10.259, 13.967], [9.248, 3.523, 17.916], [3.174, 1.085, 9.107], [5.461, 1.907, 10.635], [5.305, 6.587, 8.094], [1.316, 1.374, 11.99], [7.894, 6.068, 7.613], [5.244, 5.0, 11.178], [7.062, 10.428, 5.666], [8.515, 2.281, 10.318], [6.581, 5.103, 5.554], [7.075, 1.338, 7.864], [5.059, 8.904, 5.429], [7.426, 7.683, 5.593], [5.412, 8.33, 10.089], [2.971, 8.221, 11.906], [6.75, 10.435, 10.041], [8.167, 3.847, 10.758], [0.003, 4.905, 6.141], [1.467, 10.311, 6.891], [2.9, 5.617, 5.935], [6.392, 8.9, 7.734], [5.436, 4.038, 6.019], [4.45, 3.787, 12.026], [5.506, 6.186, 12.184], [8.552, 4.047, 12.324], [0.161, 3.307, 5.988], [8.515, 2.015, 5.815], [6.617, 4.314, 10.617], [1.319, 10.28, 12.153], [0.543, 1.689, 10.572], [3.019, 2.537, 9.867], [7.154, 1.936, 15.075], [6.066, 1.158, 9.206], [7.073, 1.446, 6.245], [10.377, 5.223, 7.74], [4.625, 1.343, 8.443], [3.629, 8.592, 6.099], [8.967, 4.929, 9.869], [6.535, 8.962, 6.095], [9.963, 1.967, 6.518], [4.356, 5.309, 8.359], [2.95, 1.805, 12.233], [9.2, 5.596, 5.42], [4.019, 2.481, 11.143], [3.076, 10.372, 10.189], [6.382, 9.235, 11.091], [9.668, 10.225, 9.4], [1.372, 5.433, 5.467], [4.016, 4.548, 5.348], [2.956, 5.472, 7.561], [5.168, 4.098, 7.635], [2.117, 0.875, 7.964], [8.61, 1.349, 14.527], [3.246, 7.139, 5.527], [9.157, 5.873, 8.593], [5.91, 1.399, 14.121], [4.104, 7.398, 23.652], [7.23, 7.084, 14.879], [0.607, 10.212, 23.607], [5.733, 9.821, 19.461], [4.044, 8.965, 20.035], [0.606, 3.593, 22.117], [4.107, 8.844, 22.13], [7.063, 9.648, 14.63], [5.858, 5.008, 21.635], [2.324, 4.616, 19.41], [1.065, 6.243, 19.795], [5.318, 9.165, 17.557], [4.105, 3.592, 22.119], [2.246, 3.82, 15.686], [2.524, 8.158, 17.663], [5.858, 10.258, 21.645], [0.605, 4.958, 23.592], [7.604, 10.212, 23.606], [7.608, 4.959, 23.592], [2.356, 5.006, 21.636], [9.092, 6.769, 18.818], [0.183, 1.521, 16.719], [2.348, 7.748, 19.597], [7.603, 2.154, 23.648], [0.573, 2.215, 13.135], [7.603, 7.399, 23.651], [4.488, 9.765, 14.827], [5.855, 6.254, 23.222], [0.571, 8.139, 15.597], [4.104, 2.152, 23.65], [0.606, 8.846, 22.132], [9.122, 0.142, 16.47], [8.426, 8.328, 13.778], [2.356, 2.478, 21.835], [9.356, 7.731, 21.84], [7.606, 8.845, 22.131], [9.354, 10.258, 21.65], [7.674, 2.413, 18.505], [5.855, 7.731, 21.839], [2.355, 10.259, 21.648], [9.355, 6.253, 23.222], [9.354, 1.011, 23.231], [2.355, 6.254, 23.222], [0.626, 8.988, 19.922], [9.682, 4.973, 19.39], [0.606, 2.154, 23.647], [9.246, 8.69, 18.969], [5.855, 1.007, 23.229], [9.966, 7.195, 14.174], [6.479, 7.72, 16.691], [10.428, 9.148, 17.295], [1.889, 6.554, 15.437], [0.608, 3.564, 20.057], [7.709, 3.932, 19.946], [3.375, 0.418, 17.644], [9.355, 2.479, 21.836], [4.11, 10.21, 23.604], [5.948, 3.527, 18.104], [4.107, 4.958, 23.592], [4.105, 3.575, 19.947], [0.845, 4.9, 17.839], [8.921, 0.699, 18.623], [5.52, 5.104, 19.365], [9.356, 5.006, 21.635], [5.854, 2.479, 21.836], [7.604, 3.593, 22.118], [2.356, 7.732, 21.84], [7.967, 8.98, 17.248], [9.414, 3.054, 13.826], [2.356, 1.009, 23.23], [7.469, 8.966, 19.969], [0.606, 7.398, 23.651], [3.709, 2.839, 14.259], [3.366, 5.6, 16.01], [3.517, 9.379, 16.589], [3.778, 6.229, 19.716], [7.336, 1.448, 16.616], [0.691, 3.39, 16.708], [9.697, 9.545, 14.854], [5.699, 1.23, 18.95], [2.281, 2.697, 18.234], [0.795, 1.014, 19.187], [7.654, 8.568, 11.866], [4.45, 7.308, 15.981], [4.154, 7.594, 13.462], [7.398, 3.477, 14.784], [2.076, 9.366, 15.333], [10.133, 4.046, 15.3], [4.245, 2.352, 17.993], [6.34, 6.392, 18.096], [6.63, 5.24, 13.868], [4.418, 5.023, 14.609], [3.758, 4.791, 17.709], [4.535, 2.341, 16.239]]}, "structure_after_r2SCAN": {"cell_angstrom": [10.5, 10.5, 29.0], "elements": "O Si Si O Si Si O O O O O O O O Si Si O Si O O Si O Si O O O O O O O O O Si Si Si Si O Si O O O O O O O O O Si Si Si O O Si O Si Si Si O O Si O Si O O O O O O O O Si O O O O Hf O Hf Hf O O Hf O O Hf O O O O O O O O O Hf O O O O Hf Hf O Hf Hf Hf O O Hf O Hf O O Hf Hf Hf O Hf O Hf Hf O Hf O O O O O O O O O O O O Hf O O Hf O O Hf Hf O O Ca Ta Ta O O Ta O O O Ca O O Ca O O O Ta O Ca O O O", "tags": "0011110101001001111010101000011110000011100111111000010001011110000010012121122121112112222211121212122112222122222112121111111221211112222112121111111111111111111111", "positions_angstrom": [[3.792, 8.636, 7.735], [7.759, 6.128, 6.002], [9.738, 1.35, 9.605], [5.514, 9.728, 12.375], [10.472, 8.798, 9.018], [2.178, 9.287, 11.104], [2.529, 9.743, 5.806], [4.162, 5.171, 9.935], [0.84, 8.974, 7.609], [9.571, 7.44, 8.98], [9.82, 1.981, 8.138], [0.315, 0.647, 6.118], [1.068, 8.59, 10.162], [5.934, 2.507, 5.712], [5.158, 8.145, 8.476], [5.756, 10.223, 13.916], [9.154, 3.457, 17.757], [3.175, 1.08, 9.102], [5.475, 1.884, 10.629], [5.305, 6.587, 8.094], [1.317, 1.355, 11.959], [7.894, 6.068, 7.613], [5.224, 4.988, 11.137], [7.062, 10.428, 5.666], [8.505, 2.272, 10.306], [6.581, 5.103, 5.554], [7.075, 1.338, 7.864], [5.059, 8.904, 5.429], [7.426, 7.683, 5.593], [5.401, 8.322, 10.075], [2.997, 8.205, 11.854], [6.758, 10.415, 10.016], [8.132, 3.843, 10.711], [0.003, 4.905, 6.141], [1.467, 10.311, 6.891], [2.9, 5.617, 5.935], [6.392, 8.9, 7.734], [5.436, 4.038, 6.019], [4.456, 3.77, 11.996], [5.477, 6.181, 12.127], [8.497, 4.084, 12.268], [0.161, 3.307, 5.988], [8.515, 2.015, 5.815], [6.582, 4.299, 10.532], [1.334, 10.266, 12.138], [0.548, 1.659, 10.538], [3.027, 2.535, 9.851], [7.1, 1.921, 14.913], [6.063, 1.14, 9.201], [7.073, 1.446, 6.245], [10.377, 5.223, 7.74], [4.625, 1.343, 8.443], [3.629, 8.592, 6.099], [8.959, 4.917, 9.849], [6.535, 8.962, 6.095], [9.963, 1.967, 6.518], [4.356, 5.309, 8.359], [2.952, 1.778, 12.188], [9.2, 5.596, 5.42], [4.031, 2.463, 11.121], [3.083, 10.361, 10.17], [6.394, 9.204, 11.06], [9.653, 10.215, 9.384], [1.372, 5.433, 5.467], [4.016, 4.548, 5.348], [2.956, 5.472, 7.561], [5.168, 4.098, 7.635], [2.117, 0.875, 7.964], [8.559, 1.349, 14.353], [3.246, 7.139, 5.527], [9.157, 5.873, 8.593], [5.834, 1.375, 14.004], [3.94, 7.271, 23.499], [6.977, 7.16, 14.718], [0.443, 10.085, 23.454], [5.57, 9.744, 19.373], [3.882, 8.837, 19.878], [0.442, 3.466, 21.964], [3.943, 8.717, 21.977], [7.164, 9.756, 14.542], [5.695, 4.88, 21.483], [2.171, 4.493, 19.282], [0.904, 6.129, 19.68], [5.272, 9.085, 17.458], [3.942, 3.465, 21.966], [2.136, 3.787, 15.555], [2.318, 8.041, 17.499], [5.694, 10.13, 21.493], [0.442, 4.831, 23.439], [7.44, 10.085, 23.454], [7.444, 4.832, 23.439], [2.193, 4.879, 21.483], [9.013, 6.733, 18.644], [0.042, 1.454, 16.528], [2.204, 7.604, 19.47], [7.44, 2.027, 23.495], [0.57, 2.219, 13.08], [7.44, 7.272, 23.498], [4.56, 9.637, 14.8], [5.691, 6.127, 23.069], [0.531, 8.096, 15.561], [3.94, 2.025, 23.497], [0.442, 8.719, 21.98], [8.954, 0.052, 16.256], [8.384, 8.289, 13.729], [2.193, 2.35, 21.682], [9.192, 7.604, 21.688], [7.442, 8.718, 21.978], [9.191, 10.131, 21.498], [7.588, 2.317, 18.346], [5.691, 7.604, 21.686], [2.192, 10.132, 21.495], [9.191, 6.126, 23.069], [9.19, 0.884, 23.078], [2.192, 6.127, 23.069], [0.498, 8.856, 19.759], [9.552, 4.922, 19.259], [0.442, 2.027, 23.494], [9.105, 8.659, 18.829], [5.692, 0.88, 23.076], [9.771, 7.056, 14.327], [6.365, 7.599, 16.627], [10.371, 9.228, 17.196], [1.861, 6.53, 15.202], [0.446, 3.514, 19.905], [7.557, 3.833, 19.779], [3.223, 0.255, 17.592], [9.191, 2.352, 21.684], [3.946, 10.083, 23.451], [5.821, 3.399, 17.948], [3.943, 4.831, 23.44], [3.954, 3.427, 19.791], [0.757, 4.86, 17.69], [8.748, 0.579, 18.419], [5.381, 4.958, 19.223], [9.193, 4.879, 21.482], [5.69, 2.352, 21.683], [7.441, 3.466, 21.965], [2.193, 7.605, 21.687], [7.928, 8.829, 17.025], [9.387, 3.051, 13.717], [2.192, 0.882, 23.077], [7.304, 8.859, 19.796], [0.442, 7.271, 23.498], [3.632, 2.802, 14.18], [3.224, 5.483, 15.897], [3.458, 9.218, 16.495], [3.62, 6.101, 19.562], [7.242, 1.422, 16.447], [0.562, 3.316, 16.616], [9.76, 9.505, 14.689], [5.56, 1.128, 18.811], [2.131, 2.594, 18.034], [0.909, 0.575, 18.614], [7.677, 8.518, 11.787], [4.326, 7.24, 15.965], [4.086, 7.533, 13.475], [7.349, 3.463, 14.678], [2.09, 9.267, 15.178], [10.069, 4.038, 15.187], [4.128, 2.25, 17.872], [6.246, 6.241, 17.995], [6.585, 5.228, 13.794], [4.372, 4.97, 14.558], [3.66, 4.655, 17.587], [4.386, 2.177, 16.121]]}, "run_times": ["melt and quench of 2 cells with the learned potential PET-MAD, 64 runs (166 atoms): 2,098 to 5,606 s each on 4 vCPUs (AMD EPYC, Intel Xeon).", "r²SCAN relaxation, 128 runs (166 atoms): 123 to 838 s each on 16 vCPUs (AMD EPYC, Intel Xeon).", "HSE06 single point, 4 runs (166 atoms): 647 to 908 s each on 16 vCPUs (AMD EPYC, Intel Xeon)."]}